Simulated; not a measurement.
{"formula": "Sr2ZrSnO6", "space_group": "Fm-3m", "property": "surface energy and band edges", "of": {"face": "(3 1 1)", "termination": "half a plane of Sn, with SrO3 at 0.62 Å beneath it as cut"}, "method": {"name": "r²SCAN on a slab", "program": "dft"}, "notes": ["The cut leaves half of one plane on each side, and a face that ends in a whole plane can have very different values.", "The cut breaks 25.1 Sr–O (2.90 Å), 5.4 Sn–O (2.04 Å) and 3.6 Zr–O (2.07 Å) bonds per nm², for the two new faces together.", "The slab is bare and stoichiometric. A learned potential (PET-OMat) chose its cut and starting positions, from which r²SCAN relaxed it, with its middle held.", "The values leave out spin–orbit coupling.", "The remaining notes are on the crystal's structure and ground state.", "The gap in r²SCAN is typically 20 to 30% too narrow, by our tests."], "caution": "Some of these results are doubtful; see the notes after them.", "values": {"surface_energy_J_per_m2": null, "ionisation_energy_eV": null, "electron_affinity_eV": null}, "structure": {"cell": {"a": 8.204}, "sites": [["Sr", "8c", 0.25, 0.25, 0.25], ["Zr", "4a", 0, 0, 0], ["Sn", "4b", 0.5, 0.5, 0.5], ["O", "24e", 0.2518, 0, 0]], "relaxed_in": "r²SCAN", "starting_structure": "a calculated one from the Materials Project", "slab": {"atoms": 160, "thickness_A": 19.8, "surface_cell": {"a": 10.05, "b": 11.6, "gamma": 73.2}}}, "ground_state": {"method": "r²SCAN", "program": "dft", "energy_above_hull_meV_per_atom": 33, "magnetic_order": "none"}, "notes_on_the_results": {"notes": ["More than 3.5 Å below the face, neighbouring atoms move 0.5 Å against each other as the slab relaxes, so it may no longer be a piece of this crystal. So its figures are unreliable, and none is given as a value.", "The remaining notes are on the crystal's structure and ground state.", "The crystal lies 33 meV per atom above another structure of this formula, one from Alexandria in space group P2_1/c."], "on_the_method": {"known_error": "None applies, since it gives no value."}}, "run_times": {"this_property": ["The learned potential PET-OMat, first guess at the structure, which DFT may not use (10 atoms): 8 s on 4 vCPUs (AMD EPYC).", "The learned potential PET-OMat, screening and relaxations of candidate slabs, 4 runs (at most 128 atoms): from 1.9 min (1 face) to 3.9 min (8 faces) on 16 vCPUs, summing to 11 min.", "r²SCAN single point, 16 runs: from 11 s (50 atoms, 16 k-points, cell with vacuum) to 12 min (80 atoms, 60 k-points, cell with vacuum) on 16 vCPUs, summing to 33 min.", "r²SCAN single point, 9 runs: from 11 s (10 atoms, 96 k-points) to 3.0 min (10 atoms, 1,620 k-points) on 4 vCPUs (Intel Xeon), summing to 7.6 min.", "r²SCAN relaxation in a fixed cell, 6 runs (cell with vacuum): from 29 s (60 atoms, 6 k-points, 9 steps) to 7.8 min (100 atoms, 4 k-points, 17 steps) on 16 vCPUs, summing to 17 min.", "r²SCAN single point with band energies, 2 runs (cell with vacuum): 1.8 min (90 atoms, 6 k-points, bands at 17 k-points) and 2.4 min (160 atoms, 4 k-points, bands at 14 k-points) on 16 vCPUs.", "r²SCAN single point with band energies (10 atoms, 4×4×4 k-mesh, bands at 1 k-point): 12 s on 4 vCPUs (Intel Xeon).", "HSE06 single point with band energies (10 atoms, 4×4×4 k-mesh, bands at 1 k-point): 7 s on 16 vCPUs (AMD EPYC).", "HSE06 single point (60 atoms, 4 k-points, cell with vacuum): 1.7 min on 16 vCPUs (Intel Xeon).", "Together these used 18 vCPU-hours.", "These runs were for 8 cuts of its faces together."]}}